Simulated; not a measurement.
{"formula": "CoIrPd", "space_group": "Pmmn", "property": "magnetocrystalline anisotropy and orbital moments", "method": {"name": "r²SCAN with spin–orbit coupling, in the projected form, by second variation, summed by tetrahedra", "program": "dft", "known_error": "On 20 ferromagnetic metals in our tests, given their measured structures and orders, it had the measured easy direction for 16 and the anisotropy constant within a factor of two for 10, but another order can reverse its sign. r²SCAN has no unique form for spins that can tilt. On 60 random magnets with small cells, in the DFT code but with smearing, older PAW data and coarser k-meshes, the spin–orbit part in its multicollinear form, which we trust less, differed from the projected form's by a median of 21%, and had the other sign for 6. In the projected form, second variation came within 10% of self-consistent runs for 56 of the 58 of those that had both."}, "notes": ["The anisotropy field is 2K/M, the magnetic hardness is √(K/μ₀M²), and the bound on the energy product is for a coercivity as large as that field.", "With so heavy an element, second variation can be a third off a self-consistent result.", "The anisotropy is for 0 K, and includes the dipolar energy. We haven't tested the orbital moments against measurements.", "The remaining notes are on the crystal's structure and ground state.", "r²SCAN puts the magnetic metals Cr, Fe and Co too low in energy beside many of their compounds, so one that has been made can seem unstable, most of all where that element is among its competing phases.", "r²SCAN can give a metal moments that are too large, or that the real one lacks, and can choose the wrong order."], "values": {"anisotropy_constant_MJ_per_m3": 4.63, "anisotropy_energy_meV_per_magnetic_atom": 1.2, "easy_axis": "a", "hard_axis": "c", "direction_is_clear_of_the_k_point_error": true, "anisotropy_field_T": 19, "magnetic_hardness_parameter": 3.96, "bound_on_the_energy_product_kJ_per_m3": 74, "spin_magnetisation_T": 0.61, "orbital_moments_μB": {"spins along a": {"Co": 0.088, "Ir": 0.053, "Pd": 0.017}, "spins along b": {"Co": 0.102, "Ir": 0.022, "Pd": 0.024}}}, "structure": {"origin_choice": 2, "cell": {"a": 2.681, "b": 3.739, "c": 8.082}, "sites": [["Co", "2a", 0.25, 0.25, 0.2436], ["Ir", "2a", 0.25, 0.25, 0.9204], ["Pd", "2a", 0.25, 0.25, 0.5907]], "relaxed_in": "r²SCAN", "starting_structure": "a calculated one from the Alexandria database"}, "ground_state": {"method": "r²SCAN", "program": "dft", "energy_above_hull_meV_per_atom": 85, "magnetic_order": "ferromagnetic"}, "notes_on_the_results": {"notes": ["Spin–orbit coupling is added to the collinear state by second variation. In r²SCAN the spin moments within atomic spheres are Co 2.06, Ir −0.03, Pd 0.24 μB.", "The easiest direction is a. Spins along b cost 1.17 meV per magnetic atom more, and along c, the hardest, 4.34. The barrier between the first two is K = 4.63 MJ/m³, to within about 0.52 from the k-points and how they are summed.", "In meV per magnetic atom, the energy along b less that along a is made of +0.89 from spin–orbit coupling in second variation with smearing, +0.26 from removing the smearing and +0.02 from the dipolar fields between the atoms (without a sample's shape). Half the change in each element's spin–orbit energy is Co +0.25, Ir +0.22, Pd −0.01. That splits what two elements cause together equally between them, and would add up to the first part if second order were exact. Here the shares add up to +0.46, which is far from it, so they are at best a rough guide to which element causes the anisotropy.", "Orbital moments are means over a site's atoms, projected on orthogonalised (Löwdin) atomic orbitals, in second variation, and positive where parallel to the atom's spin.", "The dipolar part is summed over the spin density of the run without spin–orbit coupling. It leaves out each atom's field on itself, taking an atom to be all the points that lie nearest to it.", "In its projected form, r²SCAN sees the spin density only along the direction that is being tested, so a tilt of the spins away from that direction has no exchange field.", "The finest k-mesh has 13,824 points. The directions' energies are summed on it by tetrahedra, which have no smearing but converge more slowly with the k-mesh. The density, the spin and orbital moments and the elements' shares have a Gaussian smearing of 0.1 eV. The PAW data and the cutoff, of 627 eV, are the defaults of the DFT code."]}, "run_times": {"this_property": ["r²SCAN single point (6 atoms, 512 k-points, spin-polarised): 41 s on 4 vCPUs (Intel Xeon).", "NumPy and SciPy, dipolar sum over the spin density: 4 s on 4 vCPUs (Intel Xeon).", "r²SCAN single point with force-theorem magnetic anisotropy, continued from the converged state, 2 runs (6 atoms, 512 k-points, spin-polarised): 7.0 min (4,096-point k-mesh for the non-self-consistent bands) and 18 min (13,824-point k-mesh for the non-self-consistent bands) on 4 vCPUs (Intel Xeon).", "Together these used 1.7 vCPU-hours."]}}